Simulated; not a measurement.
{"material": "amorphous Zr₀.₈Sm₀.₂O₁.₃₈N₀.₃₅ on 4H-SiC", "family": "amorphous insulators on GaN and silicon carbide", "design": {"channel": "4H-SiC", "host": "Zr", "guest": "Sm", "share": 0.2, "nitrogen": 0.2}, "what": "one periodic stack of amorphous Zr₀.₈Sm₀.₂O₁.₃₈N₀.₃₅ and 4H-SiC(0001), with two interfaces", "formula": "Sm7Zr28C120H24N15O56Si120", "method": "Quenched from the melt with the learned potential PET-MAD, and partly relaxed in r²SCAN (our DFT code) with the channel's inner planes held. The barriers use this stack's line-up, HSE06 edges for the channel, and dielectric-dependent PBE0 edges for the vibrating glass. The channel is two mirrored halves, whose backs are capped with hydrogen and face each other across a gap.", "check_against_measurements": {"summary": "Barriers for holes were compared with 18 photoemission values from three groups, mostly of simple oxides on GaN. A change of insulator within one group's values was 0.63 eV off, against 1.03 eV for predicting no change, but among the metal oxides alone it was hardly better than predicting no change. Barriers for electrons failed the same check (1.6 eV off, no better than no change), and oxynitrides, the interface's own dipole and the other properties are unchecked.", "properties": {"barrier for holes": {"bar": "missed, with an error in a change of 0.63 eV, where 0.5 was allowed and predicting no change gives 1.03", "least_change_taken_as_resolved": "0.65 eV"}}, "failed": {"barrier for electrons": "an error in a change of 1.63 eV, against a bar of 0.50 and 1.60 for predicting no change"}}, "known_limit": "Against 12 measured cases on GaN and SiC, ten of this method's conduction edges were within about 0.8 eV, as often high as low. MgO's was about 3 eV too low, and that of an oxide of Al and Ti 1.5 eV too high. So a change in the barrier for electrons between insulators was no better than predicting none. Where our DFT code holds a lanthanide's 4f shell in the core, it uses pslibrary's PAW files with an added f projector. That projector was set by agreement with VASP, so a repeat in VASP isn't wholly independent.", "caveats": ["The learned potential treated Sm as Y. DFT has Sm with its 4f shell in the core, so the edges leave out any 4f levels.", "By our own rule, a cell is partly crystallised if its cations' strongest Bragg peak is over half a perfect crystal's. Glassy ones have 0.15 to 0.4 of it, and some lie between.", "The hybrid's gaps of these glasses can miss those of real films by about 2 eV either way. Silica's is 9.9 eV against a measured 8.9 (Afanas'ev and Stesmans, 2000), and MgO's barriers on GaN are 2.3 eV for holes and 0.1 for electrons, against a measured 1.2 and 2.8 (Supardan and colleagues, 2019)."], "quench_ps": 13.8, "partly_crystallised": false, "strongest_bragg_peak_of_the_cations": 0.387, "barriers_ev": {"electrons": 0.059, "holes": 0.99}, "r2scan_gap_at_one_k_point_ev": 1.485, "largest_force_left_ev_angstrom": 0.316, "structure_from_learned_potential": {"lattice_angstrom": [[9.228, 5.328, 0.0], [-9.228, 5.328, 0.0], [0.0, 0.0, 43.925]], "sites_fractional": [["Si", 0.9997, 0.502, 0.6235], ["Si", 0.1647, 0.8343, 0.6221], ["Si", 0.0009, 0.001, 0.6228], ["Si", 0.1702, 0.3422, 0.6238], ["Si", 0.3329, 0.6751, 0.6247], ["Si", 0.3317, 0.1659, 0.6246], ["Si", 0.4999, 0.5052, 0.6242], ["Si", 0.6662, 0.8353, 0.6242], ["Si", 0.5061, 0.0063, 0.6265], ["Si", 0.6635, 0.3336, 0.6243], ["Si", 0.8317, 0.6678, 0.6248], ["Si", 0.8373, 0.1701, 0.6251], ["C", 0.165, 0.6683, 0.6091], ["C", 0.3357, 0.0013, 0.6103], ["C", 0.167, 0.171, 0.6102], ["C", 0.3348, 0.5069, 0.6101], ["C", 0.5015, 0.8387, 0.6103], ["C", 0.4979, 0.3355, 0.6104], ["C", 0.6667, 0.6687, 0.6098], ["C", 0.8341, 0.002, 0.6101], ["C", 0.6693, 0.17, 0.6106], ["C", 0.8313, 0.5008, 0.61], ["C", 0.9982, 0.8341, 0.6093], ["C", 0.0017, 0.3361, 0.6098], ["Si", 0.1665, 0.6668, 0.5663], ["Si", 0.3344, 0.0003, 0.567], ["Si", 0.1668, 0.1677, 0.5667], ["Si", 0.3336, 0.5013, 0.5668], ["Si", 0.5002, 0.8346, 0.5671], ["Si", 0.4997, 0.3337, 0.567], ["Si", 0.6666, 0.6668, 0.5668], ["Si", 0.8332, 0.0003, 0.5668], ["Si", 0.667, 0.1669, 0.5672], ["Si", 0.8326, 0.5, 0.5669], ["Si", 0.9992, 0.8331, 0.5663], ["Si", 0.0001, 0.3336, 0.5667], ["C", 0.1667, 0.5, 0.5524], ["C", 0.3333, 0.8333, 0.5524], ["C", 0.1667, 1.0, 0.5524], ["C", 0.3333, 0.3333, 0.5524], ["C", 0.5, 0.6667, 0.5524], ["C", 0.5, 0.1667, 0.5524], ["C", 0.6667, 0.5, 0.5524], ["C", 0.8333, 0.8333, 0.5524], ["C", 0.6667, 1.0, 0.5524], ["C", 0.8333, 0.3333, 0.5524], ["C", 0.0, 0.6667, 0.5524], ["C", 0.0, 0.1667, 0.5524], ["Si", 0.1667, 0.5, 0.5092], ["Si", 0.3333, 0.8333, 0.5092], ["Si", 0.1667, 1.0, 0.5092], ["Si", 0.3333, 0.3333, 0.5092], ["Si", 0.5, 0.6667, 0.5092], ["Si", 0.5, 0.1667, 0.5092], ["Si", 0.6667, 0.5, 0.5092], ["Si", 0.8333, 0.8333, 0.5092], ["Si", 0.6667, 1.0, 0.5092], ["Si", 0.8333, 0.3333, 0.5092], ["Si", 0.0, 0.6667, 0.5092], ["Si", 0.0, 0.1667, 0.5092], ["C", 0.1667, 0.6667, 0.4949], ["C", 0.3333, 0.0, 0.4949], ["C", 0.1667, 0.1667, 0.4949], ["C", 0.3333, 0.5, 0.4949], ["C", 0.5, 0.8333, 0.4949], ["C", 0.5, 0.3333, 0.4949], ["C", 0.6667, 0.6667, 0.4949], ["C", 0.8333, 0.0, 0.4949], ["C", 0.6667, 0.1667, 0.4949], ["C", 0.8333, 0.5, 0.4949], ["C", 0.0, 0.8333, 0.4949], ["C", 0.0, 0.3333, 0.4949], ["Si", 0.1667, 0.6667, 0.4519], ["Si", 0.3333, 0.0, 0.4519], ["Si", 0.1667, 0.1667, 0.4519], ["Si", 0.3333, 0.5, 0.4519], ["Si", 0.5, 0.8333, 0.4519], ["Si", 0.5, 0.3333, 0.4519], ["Si", 0.6667, 0.6667, 0.4519], ["Si", 0.8333, 0.0, 0.4519], ["Si", 0.6667, 0.1667, 0.4519], ["Si", 0.8333, 0.5, 0.4519], ["Si", 0.0, 0.8333, 0.4519], ["Si", 0.0, 0.3333, 0.4519], ["C", 1.0, 0.5, 0.4377], ["C", 0.1667, 0.8333, 0.4377], ["C", 0.0, 0.0, 0.4377], ["C", 0.1667, 0.3333, 0.4377], ["C", 0.3333, 0.6667, 0.4377], ["C", 0.3333, 0.1667, 0.4377], ["C", 0.5, 0.5, 0.4377], ["C", 0.6667, 0.8333, 0.4377], ["C", 0.5, 1.0, 0.4377], ["C", 0.6667, 0.3333, 0.4377], ["C", 0.8333, 0.6667, 0.4377], ["C", 0.8333, 0.1667, 0.4377], ["Si", 1.0, 0.5, 0.3946], ["Si", 0.1667, 0.8333, 0.3946], ["Si", 0.0, 0.0, 0.3946], ["Si", 0.1667, 0.3333, 0.3946], ["Si", 0.3333, 0.6667, 0.3946], ["Si", 0.3333, 0.1667, 0.3946], ["Si", 0.5, 0.5, 0.3946], ["Si", 0.6667, 0.8333, 0.3946], ["Si", 0.5, 1.0, 0.3946], ["Si", 0.6667, 0.3333, 0.3946], ["Si", 0.8333, 0.6667, 0.3946], ["Si", 0.8333, 0.1667, 0.3946], ["C", 0.1667, 0.6667, 0.3802], ["C", 0.3333, 0.0, 0.3802], ["C", 0.1667, 0.1667, 0.3802], ["C", 0.3333, 0.5, 0.3802], ["C", 0.5, 0.8333, 0.3802], ["C", 0.5, 0.3333, 0.3802], ["C", 0.6667, 0.6667, 0.3802], ["C", 0.8333, 0.0, 0.3802], ["C", 0.6667, 0.1667, 0.3802], ["C", 0.8333, 0.5, 0.3802], ["C", 0.0, 0.8333, 0.3802], ["C", 0.0, 0.3333, 0.3802], ["H", 0.1667, 0.6667, 0.3559], ["H", 0.3333, 0.0, 0.3559], ["H", 0.1667, 0.1667, 0.3559], ["H", 0.3333, 0.5, 0.3559], ["H", 0.5, 0.8333, 0.3559], ["H", 0.5, 0.3333, 0.3559], ["H", 0.6667, 0.6667, 0.3559], ["H", 0.8333, 0.0, 0.3559], ["H", 0.6667, 0.1667, 0.3559], ["H", 0.8333, 0.5, 0.3559], ["H", 0.0, 0.8333, 0.3559], ["H", 0.0, 0.3333, 0.3559], ["Si", 0.0009, 0.4995, 0.9978], ["Si", 0.1718, 0.8298, 0.9976], ["Si", 0.0055, 0.0003, 0.9981], ["Si", 0.1671, 0.3329, 0.0005], ["Si", 0.3339, 0.6668, 0.007], ["Si", 0.333, 0.166, 0.0006], ["Si", 0.5045, 0.4999, 0.9995], ["Si", 0.6654, 0.8326, 0.0004], ["Si", 0.5054, 0.0104, 0.0007], ["Si", 0.6675, 0.3341, 0.9986], ["Si", 0.834, 0.6697, 0.9988], ["Si", 0.8376, 0.1683, 0.9996], ["C", 0.1655, 0.6637, 0.0146], ["C", 0.3335, 0.9994, 0.0142], ["C", 0.1678, 0.1674, 0.0148], ["C", 0.3369, 0.5002, 0.014], ["C", 0.5004, 0.837, 0.0146], ["C", 0.5015, 0.3332, 0.0142], ["C", 0.6669, 0.6673, 0.0146], ["C", 0.8352, 0.9994, 0.0131], ["C", 0.6732, 0.172, 0.0146], ["C", 0.8347, 0.5015, 0.0126], ["C", 0.0043, 0.8329, 0.013], ["C", 0.0015, 0.3352, 0.0142], ["Si", 0.1654, 0.6661, 0.0579], ["Si", 0.3327, 0.9999, 0.0571], ["Si", 0.1663, 0.1661, 0.0573], ["Si", 0.334, 0.4993, 0.0579], ["Si", 0.5003, 0.8344, 0.0582], ["Si", 0.5007, 0.3333, 0.0571], ["Si", 0.6672, 0.6667, 0.0573], ["Si", 0.8342, 0.9999, 0.0567], ["Si", 0.6682, 0.1684, 0.0573], ["Si", 0.8335, 0.5001, 0.0564], ["Si", 0.0011, 0.8336, 0.0563], ["Si", 0.9996, 0.3335, 0.0571], ["C", 0.1667, 0.5, 0.0715], ["C", 0.3333, 0.8333, 0.0715], ["C", 0.1667, 1.0, 0.0715], ["C", 0.3333, 0.3333, 0.0715], ["C", 0.5, 0.6667, 0.0715], ["C", 0.5, 0.1667, 0.0715], ["C", 0.6667, 0.5, 0.0715], ["C", 0.8333, 0.8333, 0.0715], ["C", 0.6667, 1.0, 0.0715], ["C", 0.8333, 0.3333, 0.0715], ["C", 0.0, 0.6667, 0.0715], ["C", 0.0, 0.1667, 0.0715], ["Si", 0.1667, 0.5, 0.1146], ["Si", 0.3333, 0.8333, 0.1146], ["Si", 0.1667, 1.0, 0.1146], ["Si", 0.3333, 0.3333, 0.1146], ["Si", 0.5, 0.6667, 0.1146], ["Si", 0.5, 0.1667, 0.1146], ["Si", 0.6667, 0.5, 0.1146], ["Si", 0.8333, 0.8333, 0.1146], ["Si", 0.6667, 1.0, 0.1146], ["Si", 0.8333, 0.3333, 0.1146], ["Si", 0.0, 0.6667, 0.1146], ["Si", 0.0, 0.1667, 0.1146], ["C", 0.1667, 0.6667, 0.129], ["C", 0.3333, 0.0, 0.129], ["C", 0.1667, 0.1667, 0.129], ["C", 0.3333, 0.5, 0.129], ["C", 0.5, 0.8333, 0.129], ["C", 0.5, 0.3333, 0.129], ["C", 0.6667, 0.6667, 0.129], ["C", 0.8333, 0.0, 0.129], ["C", 0.6667, 0.1667, 0.129], ["C", 0.8333, 0.5, 0.129], ["C", 0.0, 0.8333, 0.129], ["C", 0.0, 0.3333, 0.129], ["Si", 0.1667, 0.6667, 0.172], ["Si", 0.3333, 0.0, 0.172], ["Si", 0.1667, 0.1667, 0.172], ["Si", 0.3333, 0.5, 0.172], ["Si", 0.5, 0.8333, 0.172], ["Si", 0.5, 0.3333, 0.172], ["Si", 0.6667, 0.6667, 0.172], ["Si", 0.8333, 0.0, 0.172], ["Si", 0.6667, 0.1667, 0.172], ["Si", 0.8333, 0.5, 0.172], ["Si", 0.0, 0.8333, 0.172], ["Si", 0.0, 0.3333, 0.172], ["C", 1.0, 0.5, 0.1862], ["C", 0.1667, 0.8333, 0.1862], ["C", 0.0, 0.0, 0.1862], ["C", 0.1667, 0.3333, 0.1862], ["C", 0.3333, 0.6667, 0.1862], ["C", 0.3333, 0.1667, 0.1862], ["C", 0.5, 0.5, 0.1862], ["C", 0.6667, 0.8333, 0.1862], ["C", 0.5, 1.0, 0.1862], ["C", 0.6667, 0.3333, 0.1862], ["C", 0.8333, 0.6667, 0.1862], ["C", 0.8333, 0.1667, 0.1862], ["Si", 1.0, 0.5, 0.2293], ["Si", 0.1667, 0.8333, 0.2293], ["Si", 0.0, 0.0, 0.2293], ["Si", 0.1667, 0.3333, 0.2293], ["Si", 0.3333, 0.6667, 0.2293], ["Si", 0.3333, 0.1667, 0.2293], ["Si", 0.5, 0.5, 0.2293], ["Si", 0.6667, 0.8333, 0.2293], ["Si", 0.5, 1.0, 0.2293], ["Si", 0.6667, 0.3333, 0.2293], ["Si", 0.8333, 0.6667, 0.2293], ["Si", 0.8333, 0.1667, 0.2293], ["C", 0.1667, 0.6667, 0.2436], ["C", 0.3333, 0.0, 0.2436], ["C", 0.1667, 0.1667, 0.2436], ["C", 0.3333, 0.5, 0.2436], ["C", 0.5, 0.8333, 0.2436], ["C", 0.5, 0.3333, 0.2436], ["C", 0.6667, 0.6667, 0.2436], ["C", 0.8333, 0.0, 0.2436], ["C", 0.6667, 0.1667, 0.2436], ["C", 0.8333, 0.5, 0.2436], ["C", 0.0, 0.8333, 0.2436], ["C", 0.0, 0.3333, 0.2436], ["H", 0.1667, 0.6667, 0.268], ["H", 0.3333, 0.0, 0.268], ["H", 0.1667, 0.1667, 0.268], ["H", 0.3333, 0.5, 0.268], ["H", 0.5, 0.8333, 0.268], ["H", 0.5, 0.3333, 0.268], ["H", 0.6667, 0.6667, 0.268], ["H", 0.8333, 0.0, 0.268], ["H", 0.6667, 0.1667, 0.268], ["H", 0.8333, 0.5, 0.268], ["H", 0.0, 0.8333, 0.268], ["H", 0.0, 0.3333, 0.268], ["N", 0.1654, 0.5097, 0.8977], ["Zr", 0.3287, 0.8667, 0.6868], ["N", 0.6096, 0.0247, 0.9082], ["N", 0.83, 0.6444, 0.8475], ["O", 0.1761, 0.3547, 0.6625], ["N", 0.2873, 0.8337, 0.9], ["O", 0.2033, 0.2326, 0.7158], ["Zr", 0.4694, 0.7743, 0.7557], ["N", 0.5188, 0.0161, 0.6667], ["N", 0.0227, 0.0118, 0.9595], ["N", 0.8313, 0.6673, 0.6645], ["O", 0.4616, 0.9066, 0.7879], ["O", 0.6572, 0.7911, 0.7746], ["O", 0.4852, 0.4719, 0.7932], ["Zr", 0.007, 0.8351, 0.6934], ["O", 0.6146, 0.5152, 0.9081], ["O", 0.6641, 0.5023, 0.7129], ["Zr", 0.6811, 0.6989, 0.9329], ["Zr", 0.7151, 0.4525, 0.8759], ["O", 0.9643, 0.6474, 0.7162], ["O", 0.1676, 0.3355, 0.964], ["N", 0.8764, 0.4395, 0.8989], ["Sm", 0.31, 0.7609, 0.8232], ["O", 0.0115, 0.0003, 0.6612], ["O", 0.7614, 0.3097, 0.7221], ["Sm", 0.6523, 0.1075, 0.8106], ["O", 0.4873, 0.6783, 0.9132], ["O", 0.3899, 0.6162, 0.8408], ["O", 0.9113, 0.4578, 0.7727], ["O", 0.5088, 0.4957, 0.9622], ["O", 0.9926, 0.4991, 0.6607], ["O", 0.5838, 0.2582, 0.9032], ["O", 0.473, 0.6083, 0.719], ["O", 0.7768, 0.8833, 0.8406], ["Zr", 0.3596, 0.5215, 0.8849], ["Sm", 0.4375, 0.3243, 0.6937], ["O", 0.3032, 0.6174, 0.784], ["O", 0.6565, 0.3317, 0.6624], ["Zr", 0.8164, 0.9536, 0.7503], ["N", 0.4388, 0.3928, 0.8543], ["Sm", 0.1182, 0.6711, 0.7498], ["O", 0.0948, 0.3189, 0.7876], ["O", 0.3224, 0.1103, 0.9057], ["O", 0.8208, 0.1195, 0.7808], ["Zr", 0.0012, 0.1179, 0.8153], ["Zr", 0.6961, 0.1146, 0.6961], ["O", 0.4976, 0.5135, 0.662], ["Zr", 0.0741, 0.6238, 0.9205], ["Zr", 0.6698, 0.402, 0.7537], ["O", 0.0531, 0.5261, 0.8359], ["Zr", 0.7375, 0.2273, 0.9279], ["O", 0.1502, 0.308, 0.8481], ["O", 0.1918, 0.9234, 0.7214], ["N", 0.8519, 0.1694, 0.6643], ["O", 0.6826, 0.3215, 0.8401], ["Zr", 0.9273, 0.8502, 0.8691], ["N", 0.1891, 0.8142, 0.9592], ["O", 0.0013, 0.0142, 0.7743], ["Sm", 0.231, 0.1145, 0.7535], ["O", 0.6267, 0.9491, 0.7281], ["Zr", 0.7337, 0.0, 0.8753], ["O", 0.0081, 0.507, 0.9608], ["O", 0.9997, 0.7706, 0.9061], ["Zr", 0.4402, 0.0237, 0.8831], ["Zr", 0.9273, 0.5863, 0.8125], ["O", 0.6577, 0.3252, 0.961], ["N", 0.3212, 0.69, 0.6633], ["O", 0.4585, 0.2589, 0.7389], ["O", 0.0992, 0.4582, 0.7255], ["O", 0.5925, 0.246, 0.7856], ["Zr", 0.2389, 0.1778, 0.8682], ["O", 0.7796, 0.8578, 0.9001], ["O", 0.3341, 0.1664, 0.9633], ["O", 0.5252, 0.027, 0.9646], ["O", 0.5435, 0.9577, 0.8493], ["O", 0.7619, 0.576, 0.7844], ["Zr", 0.6652, 0.6899, 0.6919], ["N", 0.8485, 0.8544, 0.7142], ["Zr", 0.152, 0.9496, 0.9309], ["Zr", 0.462, 0.3158, 0.9311], ["O", 0.1559, 0.8345, 0.66], ["O", 0.665, 0.8278, 0.6612], ["O", 0.2912, 0.3294, 0.9097], ["O", 0.637, 0.818, 0.9636], ["O", 0.0672, 0.0617, 0.9002], ["Zr", 0.0312, 0.1709, 0.6862], ["O", 0.8521, 0.1777, 0.9619], ["O", 0.9027, 0.1493, 0.7229], ["O", 0.8174, 0.6783, 0.9621], ["O", 0.3262, 0.1589, 0.6614], ["N", 0.0713, 0.0132, 0.8425], ["Zr", 0.4772, 0.2899, 0.8196], ["O", 0.3738, 0.1031, 0.8454], ["N", 0.3151, 0.7398, 0.7229], ["O", 0.8541, 0.1645, 0.8427], ["Sm", 0.436, 0.8325, 0.9377], ["Zr", 0.9585, 0.3126, 0.7557], ["Zr", 0.2949, 0.4379, 0.8096], ["O", 0.2666, 0.2185, 0.8007], ["Zr", 0.9991, 0.3776, 0.8698], ["O", 0.8947, 0.1898, 0.9022], ["Zr", 0.283, 0.5532, 0.6978], ["Zr", 0.0413, 0.1826, 0.9342], ["O", 0.1125, 0.7485, 0.7967], ["Zr", 0.8339, 0.4869, 0.6868], ["Sm", 0.661, 0.6704, 0.8153]]}, "structure_after_r2scan": {"lattice_angstrom": [[9.228, 5.328, 0.0], [-9.228, 5.328, 0.0], [0.0, 0.0, 43.925]], "sites_fractional": [["Si", 0.9987, 0.4993, 0.6233], ["Si", 0.1636, 0.8321, 0.6223], ["Si", 0.9993, 0.9983, 0.623], ["Si", 0.1691, 0.3378, 0.6238], ["Si", 0.3311, 0.6713, 0.6245], ["Si", 0.3301, 0.1627, 0.6241], ["Si", 0.5006, 0.5024, 0.6228], ["Si", 0.6647, 0.8321, 0.6241], ["Si", 0.5029, 0.0023, 0.626], ["Si", 0.6616, 0.3304, 0.6236], ["Si", 0.83, 0.6646, 0.6247], ["Si", 0.8348, 0.1669, 0.6248], ["C", 0.1637, 0.6662, 0.609], ["C", 0.3338, 0.9984, 0.6099], ["C", 0.1652, 0.1678, 0.61], ["C", 0.3334, 0.5035, 0.61], ["C", 0.5001, 0.8353, 0.6102], ["C", 0.4966, 0.3321, 0.6096], ["C", 0.6668, 0.6674, 0.6091], ["C", 0.8326, 0.9992, 0.61], ["C", 0.6674, 0.1668, 0.6102], ["C", 0.8305, 0.4983, 0.6098], ["C", 0.9973, 0.8319, 0.6094], ["C", 0.0011, 0.3337, 0.6099], ["Si", 0.1662, 0.6665, 0.5664], ["Si", 0.3341, 0.9996, 0.5669], ["Si", 0.1663, 0.1671, 0.5667], ["Si", 0.3331, 0.5008, 0.5668], ["Si", 0.4999, 0.8339, 0.5671], ["Si", 0.4993, 0.333, 0.5667], ["Si", 0.667, 0.6669, 0.5665], ["Si", 0.833, 0.9997, 0.5669], ["Si", 0.6667, 0.1662, 0.567], ["Si", 0.8326, 0.4997, 0.5668], ["Si", 0.999, 0.8326, 0.5664], ["Si", 0.0001, 0.3331, 0.5668], ["C", 0.1667, 0.5, 0.5524], ["C", 0.3333, 0.8333, 0.5524], ["C", 0.1667, 1.0, 0.5524], ["C", 0.3333, 0.3333, 0.5524], ["C", 0.5, 0.6667, 0.5524], ["C", 0.5, 0.1667, 0.5524], ["C", 0.6667, 0.5, 0.5524], ["C", 0.8333, 0.8333, 0.5524], ["C", 0.6667, 1.0, 0.5524], ["C", 0.8333, 0.3333, 0.5524], ["C", 0.0, 0.6667, 0.5524], ["C", 0.0, 0.1667, 0.5524], ["Si", 0.1667, 0.5, 0.5092], ["Si", 0.3333, 0.8333, 0.5092], ["Si", 0.1667, 1.0, 0.5092], ["Si", 0.3333, 0.3333, 0.5092], ["Si", 0.5, 0.6667, 0.5092], ["Si", 0.5, 0.1667, 0.5092], ["Si", 0.6667, 0.5, 0.5092], ["Si", 0.8333, 0.8333, 0.5092], ["Si", 0.6667, 1.0, 0.5092], ["Si", 0.8333, 0.3333, 0.5092], ["Si", 0.0, 0.6667, 0.5092], ["Si", 0.0, 0.1667, 0.5092], ["C", 0.1667, 0.6667, 0.4949], ["C", 0.3333, 0.0, 0.4949], ["C", 0.1667, 0.1667, 0.4949], ["C", 0.3333, 0.5, 0.4949], ["C", 0.5, 0.8333, 0.4949], ["C", 0.5, 0.3333, 0.4949], ["C", 0.6667, 0.6667, 0.4949], ["C", 0.8333, 0.0, 0.4949], ["C", 0.6667, 0.1667, 0.4949], ["C", 0.8333, 0.5, 0.4949], ["C", 0.0, 0.8333, 0.4949], ["C", 0.0, 0.3333, 0.4949], ["Si", 0.1667, 0.6667, 0.4519], ["Si", 0.3333, 0.0, 0.4519], ["Si", 0.1667, 0.1667, 0.4519], ["Si", 0.3333, 0.5, 0.4519], ["Si", 0.5, 0.8333, 0.4519], ["Si", 0.5, 0.3333, 0.4519], ["Si", 0.6667, 0.6667, 0.4519], ["Si", 0.8333, 0.0, 0.4519], ["Si", 0.6667, 0.1667, 0.4519], ["Si", 0.8333, 0.5, 0.4519], ["Si", 0.0, 0.8333, 0.4519], ["Si", 0.0, 0.3333, 0.4519], ["C", 1.0, 0.5, 0.4377], ["C", 0.1667, 0.8333, 0.4377], ["C", 0.0, 0.0, 0.4377], ["C", 0.1667, 0.3333, 0.4377], ["C", 0.3333, 0.6667, 0.4377], ["C", 0.3333, 0.1667, 0.4377], ["C", 0.5, 0.5, 0.4377], ["C", 0.6667, 0.8333, 0.4377], ["C", 0.5, 1.0, 0.4377], ["C", 0.6667, 0.3333, 0.4377], ["C", 0.8333, 0.6667, 0.4377], ["C", 0.8333, 0.1667, 0.4377], ["Si", 1.0, 0.5, 0.3946], ["Si", 0.1667, 0.8333, 0.3946], ["Si", 0.0, 0.0, 0.3946], ["Si", 0.1667, 0.3333, 0.3946], ["Si", 0.3333, 0.6667, 0.3946], ["Si", 0.3333, 0.1667, 0.3946], ["Si", 0.5, 0.5, 0.3946], ["Si", 0.6667, 0.8333, 0.3946], ["Si", 0.5, 1.0, 0.3946], ["Si", 0.6667, 0.3333, 0.3946], ["Si", 0.8333, 0.6667, 0.3946], ["Si", 0.8333, 0.1667, 0.3946], ["C", 0.1667, 0.6667, 0.3802], ["C", 0.3333, 0.0, 0.3802], ["C", 0.1667, 0.1667, 0.3802], ["C", 0.3333, 0.5, 0.3802], ["C", 0.5, 0.8333, 0.3802], ["C", 0.5, 0.3333, 0.3802], ["C", 0.6667, 0.6667, 0.3802], ["C", 0.8333, 0.0, 0.3802], ["C", 0.6667, 0.1667, 0.3802], ["C", 0.8333, 0.5, 0.3802], ["C", 0.0, 0.8333, 0.3802], ["C", 0.0, 0.3333, 0.3802], ["H", 0.1667, 0.6667, 0.3559], ["H", 0.3333, 0.0, 0.3559], ["H", 0.1667, 0.1667, 0.3559], ["H", 0.3333, 0.5, 0.3559], ["H", 0.5, 0.8333, 0.3559], ["H", 0.5, 0.3333, 0.3559], ["H", 0.6667, 0.6667, 0.3559], ["H", 0.8333, 0.0, 0.3559], ["H", 0.6667, 0.1667, 0.3559], ["H", 0.8333, 0.5, 0.3559], ["H", 0.0, 0.8333, 0.3559], ["H", 0.0, 0.3333, 0.3559], ["Si", 0.9988, 0.4977, 0.9985], ["Si", 0.1715, 0.83, 0.9973], ["Si", 0.0034, 0.0002, 0.998], ["Si", 0.1656, 0.332, 0.0004], ["Si", 0.3324, 0.6653, 0.0091], ["Si", 0.3314, 0.1646, 0.0006], ["Si", 0.5032, 0.4985, 0.9998], ["Si", 0.6638, 0.8306, 0.0001], ["Si", 0.5051, 0.0096, 0.0001], ["Si", 0.6657, 0.3326, 0.9988], ["Si", 0.8334, 0.669, 0.9988], ["Si", 0.8368, 0.1674, 0.9997], ["C", 0.1644, 0.6632, 0.0146], ["C", 0.3338, 0.999, 0.014], ["C", 0.1668, 0.1668, 0.0147], ["C", 0.3355, 0.499, 0.0141], ["C", 0.4994, 0.836, 0.0144], ["C", 0.4998, 0.3317, 0.0142], ["C", 0.6662, 0.6663, 0.0146], ["C", 0.8331, 0.998, 0.013], ["C", 0.6721, 0.1707, 0.0145], ["C", 0.8331, 0.5006, 0.0127], ["C", 0.0037, 0.8329, 0.0128], ["C", 0.0008, 0.3341, 0.0144], ["Si", 0.1651, 0.666, 0.0581], ["Si", 0.3328, 0.9999, 0.0569], ["Si", 0.1659, 0.1658, 0.0571], ["Si", 0.3336, 0.4989, 0.0582], ["Si", 0.5002, 0.8345, 0.0583], ["Si", 0.5005, 0.333, 0.0571], ["Si", 0.6673, 0.6665, 0.0572], ["Si", 0.8339, 0.9994, 0.0565], ["Si", 0.6679, 0.1682, 0.0571], ["Si", 0.8329, 0.4996, 0.0563], ["Si", 0.0011, 0.8338, 0.0562], ["Si", 0.9992, 0.333, 0.0571], ["C", 0.1667, 0.5, 0.0715], ["C", 0.3333, 0.8333, 0.0715], ["C", 0.1667, 1.0, 0.0715], ["C", 0.3333, 0.3333, 0.0715], ["C", 0.5, 0.6667, 0.0715], ["C", 0.5, 0.1667, 0.0715], ["C", 0.6667, 0.5, 0.0715], ["C", 0.8333, 0.8333, 0.0715], ["C", 0.6667, 1.0, 0.0715], ["C", 0.8333, 0.3333, 0.0715], ["C", 0.0, 0.6667, 0.0715], ["C", 0.0, 0.1667, 0.0715], ["Si", 0.1667, 0.5, 0.1146], ["Si", 0.3333, 0.8333, 0.1146], ["Si", 0.1667, 1.0, 0.1146], ["Si", 0.3333, 0.3333, 0.1146], ["Si", 0.5, 0.6667, 0.1146], ["Si", 0.5, 0.1667, 0.1146], ["Si", 0.6667, 0.5, 0.1146], ["Si", 0.8333, 0.8333, 0.1146], ["Si", 0.6667, 1.0, 0.1146], ["Si", 0.8333, 0.3333, 0.1146], ["Si", 0.0, 0.6667, 0.1146], ["Si", 0.0, 0.1667, 0.1146], ["C", 0.1667, 0.6667, 0.129], ["C", 0.3333, 0.0, 0.129], ["C", 0.1667, 0.1667, 0.129], ["C", 0.3333, 0.5, 0.129], ["C", 0.5, 0.8333, 0.129], ["C", 0.5, 0.3333, 0.129], ["C", 0.6667, 0.6667, 0.129], ["C", 0.8333, 0.0, 0.129], ["C", 0.6667, 0.1667, 0.129], ["C", 0.8333, 0.5, 0.129], ["C", 0.0, 0.8333, 0.129], ["C", 0.0, 0.3333, 0.129], ["Si", 0.1667, 0.6667, 0.172], ["Si", 0.3333, 0.0, 0.172], ["Si", 0.1667, 0.1667, 0.172], ["Si", 0.3333, 0.5, 0.172], ["Si", 0.5, 0.8333, 0.172], ["Si", 0.5, 0.3333, 0.172], ["Si", 0.6667, 0.6667, 0.172], ["Si", 0.8333, 0.0, 0.172], ["Si", 0.6667, 0.1667, 0.172], ["Si", 0.8333, 0.5, 0.172], ["Si", 0.0, 0.8333, 0.172], ["Si", 0.0, 0.3333, 0.172], ["C", 1.0, 0.5, 0.1862], ["C", 0.1667, 0.8333, 0.1862], ["C", 0.0, 0.0, 0.1862], ["C", 0.1667, 0.3333, 0.1862], ["C", 0.3333, 0.6667, 0.1862], ["C", 0.3333, 0.1667, 0.1862], ["C", 0.5, 0.5, 0.1862], ["C", 0.6667, 0.8333, 0.1862], ["C", 0.5, 1.0, 0.1862], ["C", 0.6667, 0.3333, 0.1862], ["C", 0.8333, 0.6667, 0.1862], ["C", 0.8333, 0.1667, 0.1862], ["Si", 1.0, 0.5, 0.2293], ["Si", 0.1667, 0.8333, 0.2293], ["Si", 0.0, 0.0, 0.2293], ["Si", 0.1667, 0.3333, 0.2293], ["Si", 0.3333, 0.6667, 0.2293], ["Si", 0.3333, 0.1667, 0.2293], ["Si", 0.5, 0.5, 0.2293], ["Si", 0.6667, 0.8333, 0.2293], ["Si", 0.5, 1.0, 0.2293], ["Si", 0.6667, 0.3333, 0.2293], ["Si", 0.8333, 0.6667, 0.2293], ["Si", 0.8333, 0.1667, 0.2293], ["C", 0.1667, 0.6667, 0.2436], ["C", 0.3333, 0.0, 0.2436], ["C", 0.1667, 0.1667, 0.2436], ["C", 0.3333, 0.5, 0.2436], ["C", 0.5, 0.8333, 0.2436], ["C", 0.5, 0.3333, 0.2436], ["C", 0.6667, 0.6667, 0.2436], ["C", 0.8333, 0.0, 0.2436], ["C", 0.6667, 0.1667, 0.2436], ["C", 0.8333, 0.5, 0.2436], ["C", 0.0, 0.8333, 0.2436], ["C", 0.0, 0.3333, 0.2436], ["H", 0.1667, 0.6667, 0.268], ["H", 0.3333, 0.0, 0.268], ["H", 0.1667, 0.1667, 0.268], ["H", 0.3333, 0.5, 0.268], ["H", 0.5, 0.8333, 0.268], ["H", 0.5, 0.3333, 0.268], ["H", 0.6667, 0.6667, 0.268], ["H", 0.8333, 0.0, 0.268], ["H", 0.6667, 0.1667, 0.268], ["H", 0.8333, 0.5, 0.268], ["H", 0.0, 0.8333, 0.268], ["H", 0.0, 0.3333, 0.268], ["N", 0.1495, 0.4961, 0.8995], ["Zr", 0.3242, 0.8561, 0.6872], ["N", 0.602, 0.0137, 0.9083], ["N", 0.8182, 0.6362, 0.8491], ["O", 0.1757, 0.3451, 0.6628], ["N", 0.2846, 0.8189, 0.8939], ["O", 0.1832, 0.2047, 0.7173], ["Zr", 0.4526, 0.7669, 0.7583], ["N", 0.5121, 0.0079, 0.6661], ["N", 0.0184, 0.0131, 0.9591], ["N", 0.8268, 0.6601, 0.6644], ["O", 0.434, 0.8934, 0.7886], ["O", 0.637, 0.7739, 0.7751], ["O", 0.4473, 0.4651, 0.7929], ["Zr", 0.9987, 0.8237, 0.6933], ["O", 0.6235, 0.5061, 0.9119], ["O", 0.6616, 0.4932, 0.713], ["Zr", 0.6754, 0.69, 0.9334], ["Zr", 0.6902, 0.4399, 0.8741], ["O", 0.9556, 0.6351, 0.7152], ["O", 0.1679, 0.3358, 0.9637], ["N", 0.8659, 0.4293, 0.8996], ["Sm", 0.2768, 0.7494, 0.8282], ["O", 0.006, 0.9957, 0.6613], ["O", 0.7506, 0.2914, 0.7212], ["Sm", 0.6413, 0.1021, 0.8114], ["O", 0.4785, 0.66, 0.9126], ["O", 0.3774, 0.6051, 0.8413], ["O", 0.8883, 0.4389, 0.7721], ["O", 0.5046, 0.4924, 0.9626], ["O", 0.9913, 0.4948, 0.6606], ["O", 0.5752, 0.2458, 0.9031], ["O", 0.4517, 0.5702, 0.7154], ["O", 0.7931, 0.8931, 0.8387], ["Zr", 0.3389, 0.5086, 0.885], ["Sm", 0.4201, 0.3216, 0.6941], ["O", 0.2729, 0.6049, 0.7841], ["O", 0.6537, 0.3269, 0.6612], ["Zr", 0.7998, 0.9338, 0.7509], ["N", 0.478, 0.4032, 0.8556], ["Sm", 0.1041, 0.6608, 0.7522], ["O", 0.0681, 0.2942, 0.7885], ["O", 0.314, 0.0959, 0.905], ["O", 0.7997, 0.0999, 0.7794], ["Zr", 0.9865, 0.091, 0.8167], ["Zr", 0.6866, 0.0961, 0.6954], ["O", 0.5056, 0.5117, 0.66], ["Zr", 0.0518, 0.6053, 0.9205], ["Zr", 0.6613, 0.3864, 0.7526], ["O", 0.0492, 0.5122, 0.8358], ["Zr", 0.7249, 0.2138, 0.929], ["O", 0.1569, 0.3101, 0.8518], ["O", 0.1835, 0.9053, 0.7222], ["N", 0.847, 0.1646, 0.664], ["O", 0.7197, 0.3409, 0.8368], ["Zr", 0.927, 0.8415, 0.8696], ["N", 0.1879, 0.8148, 0.9587], ["O", 0.9832, 0.9928, 0.7761], ["Sm", 0.2215, 0.0921, 0.7555], ["O", 0.6094, 0.9285, 0.7279], ["Zr", 0.7314, 0.9925, 0.8759], ["O", 0.0049, 0.5034, 0.9616], ["O", 0.0003, 0.77, 0.9066], ["Zr", 0.4384, 0.017, 0.8818], ["Zr", 0.8931, 0.5512, 0.8147], ["O", 0.6518, 0.3204, 0.9613], ["N", 0.3175, 0.6848, 0.6631], ["O", 0.4506, 0.2508, 0.7394], ["O", 0.0825, 0.4344, 0.7252], ["O", 0.569, 0.23, 0.7853], ["Zr", 0.2401, 0.1707, 0.8673], ["O", 0.7693, 0.8423, 0.8988], ["O", 0.3291, 0.1606, 0.9632], ["O", 0.5262, 0.0237, 0.9638], ["O", 0.5451, 0.9446, 0.8502], ["O", 0.7204, 0.5369, 0.7883], ["Zr", 0.6548, 0.6777, 0.6912], ["N", 0.8376, 0.8376, 0.7147], ["Zr", 0.1439, 0.9489, 0.9321], ["Zr", 0.4609, 0.3107, 0.9317], ["O", 0.1548, 0.8313, 0.6602], ["O", 0.6628, 0.8241, 0.6613], ["O", 0.2946, 0.3239, 0.9091], ["O", 0.6328, 0.8125, 0.9635], ["O", 0.0633, 0.062, 0.8999], ["Zr", 0.022, 0.1626, 0.6867], ["O", 0.8519, 0.1769, 0.962], ["O", 0.8872, 0.1283, 0.7226], ["O", 0.8186, 0.6772, 0.9621], ["O", 0.3214, 0.1518, 0.6606], ["N", 0.0774, 0.002, 0.8435], ["Zr", 0.469, 0.2979, 0.8158], ["O", 0.3897, 0.1084, 0.8436], ["N", 0.305, 0.7236, 0.7232], ["O", 0.8539, 0.1593, 0.8439], ["Sm", 0.4196, 0.8172, 0.9363], ["Zr", 0.9382, 0.2926, 0.7551], ["Zr", 0.261, 0.4303, 0.8093], ["O", 0.2515, 0.2117, 0.8055], ["Zr", 0.9799, 0.3645, 0.8701], ["O", 0.8831, 0.1799, 0.9031], ["Zr", 0.2669, 0.5423, 0.6978], ["Zr", 0.039, 0.1852, 0.9337], ["O", 0.0776, 0.7272, 0.7998], ["Zr", 0.8271, 0.4744, 0.6862], ["Sm", 0.6313, 0.6565, 0.8198]]}, "definitions": "The barrier for holes is the channel's valence edge less the insulator's, and that for electrons is the insulator's conduction edge less the channel's. By our own rule, the glass's valence edge passes over one filled level for every 20 anions, which in oxides usually puts it 0.2 to 0.7 eV under the highest, and with nitrogen can put it further. Its conduction edge passes over up to as many empty levels that are spread over fewer than ten atoms.", "run_times": ["r²SCAN and HSE06 on the channel's crystal in our DFT code (8 atoms): 8 s on 16 vCPUs (Intel Xeon).", "melt, quench and vibrations of the glass with PET-MAD, 6 runs (101 atoms): 1,404 to 2,249 s each on 4 vCPUs (AMD EPYC, Intel Xeon).", "r²SCAN relaxation of the glass in our DFT code, 6 runs (101 atoms): 191 to 884 s each on 16 vCPUs (AMD EPYC, Intel Xeon).", "levels of the glass in our DFT code, once with HSE06 and twice with dielectric-dependent PBE0, 6 runs (101 atoms): 217 to 870 s each on 16 vCPUs (AMD EPYC, Intel Xeon).", "melt and quench of the insulator on the channel with PET-MAD, 10 runs (274 atoms): 856 to 3,423 s each on 16 vCPUs (AMD EPYC, Intel Xeon).", "r²SCAN relaxation of the stack in our DFT code, 10 runs (370 atoms): 209 to 352 s each on 16 vCPUs (AMD EPYC)."]}